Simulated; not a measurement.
{"formula": "Rb2Zn3PuF12", "space_group": "R-3m", "property": "refractive index and optical absorption", "method": {"name": "r²SCAN by independent particles, moved to HSE06's gap, without excitons, local fields, phonons or spin–orbit coupling", "program": "dft", "known_error": "We have no test on magnets, and in our tests on 54 other crystals with direct gaps over 1.2 eV, it missed the refractive index measured below the gap by 3% on average."}, "notes": ["Spin–orbit coupling, which is left out, splits a partly filled f shell, and may change the gap and this spectrum markedly.", "The onsets share the error of HSE06's gap. We have no test on such magnets, and in our tests on four magnetic dioxides of actinides HSE06 missed the measured gap by 0.3 eV on average.", "The remaining notes are on the crystal's structure and ground state.", "A partly filled 5f shell has several states in r²SCAN, and a calculation can end in one that is up to 0.1 eV per atom above the lowest, with another gap and another ranking of the magnetic orders.", "r²SCAN puts the filled 5f levels of plutonium too high and the empty ones too low, so the real gap may be much wider than r²SCAN's, as it was by 1.5 to 2 eV in our tests of three dioxides.", "r²SCAN can choose the wrong magnetic order, or give one to a crystal that really has none."], "caution": "Some of these results are doubtful; see the notes after them.", "structure": {"cell": {"a": 7.521, "c": 16.328}, "sites": [["Rb", "6c", 0, 0, 0.3936], ["Zn", "9d", 0.5, 0, 0.5], ["Pu", "3a", 0, 0, 0], ["F", "18h", 0.1229, 0.8771, 0.1429], ["F", "18h", 0.1667, 0.8333, 0.9588]], "relaxed_in": "r²SCAN", "starting_structure": "a calculated one from the Alexandria database"}, "values": {"refractive_index_at_long_wavelengths": 1.52, "electronic_permittivity": 2.32, "refractive_index_at_589_nm": 1.54, "refractive_index_at_589_nm_by_polarisation": {"across c": 1.54, "along c": 1.52}, "birefringence_at_long_wavelengths": 0.021, "birefringence_at_589_nm": 0.022, "abbe_number": 54, "onset_of_direct_absorption_at_1_per_μm_eV": 3.95, "onset_above_band_gap_eV": 0.59, "onset_of_direct_absorption_at_10_per_μm_eV": 6.39, "direct_absorption_at_589_nm_per_μm": 0, "efficiency_of_an_ideal_solar_cell_0.5_μm_thick_by_direct_absorption_percent": 0.2}, "ground_state": {"method": "r²SCAN", "program": "dft", "energy_above_hull_meV_per_atom": 60, "magnetic_order": "ferromagnetic", "kind_of_order_is_decided_in_this_method": false}, "notes_on_the_results": {"notes": ["Every transition is moved up by 1.89 eV, which makes the least direct gap 3.37 eV, as in HSE06. That is also its band gap, to within 0.02 eV.", "The transition across r²SCAN's least direct gap, at Γ, is forbidden or nearly so: its Kane energy 2|p|²/m is under 0.01 eV. No transition at that point up to 3.0 eV higher has a mean Kane energy of 1 eV.", "Direct absorption that is under 1 per μm, but can still matter in a thick piece, begins at the least direct gap of 3.37 eV.", "The polarisations' onsets lie close together: their spread, from where one reaches 1 per μm to where all do, is 0.01 eV.", "Up to 10 eV, the mean ε₂, smoothed by 0.1 eV, has a peak of 0.67 at 7.6 eV.", "The shift exceeds the gap that it corrects, so the strength of the absorption near the edge is uncertain. Where that absorption is strong, the index is uncertain too, even at long wavelengths. In a magnet one shift for all transitions is crude, and those within an ion's own shell, which colour many such crystals, are missing. With Pu, spin–orbit coupling could lower the edge by anything from almost nothing to about 1.2 eV, and no value from this spectrum is corrected for that. If p, d or f levels of Pu form a band edge, spin–orbit coupling mixes them, which can brighten a weak or forbidden transition, though not one that parity forbids. r²SCAN misplaces the f levels of Pu, so the transitions from or to them are unreliable.", "The remaining notes are on the crystal's structure and ground state.", "The crystal's relaxation moved far from the starting structure.", "The ground state's moments on plutonium are the spins alone, without the orbital moments that spin–orbit coupling brings. The real moments on plutonium, and their order, may be quite different, or they may vanish.", "The magnetic order is undecided, since the lowest states are too close to rank with confidence."]}, "run_times": {"this_property": ["HSE06 single point with band energies, 2 runs (18 atoms, 3×3×3 k-mesh, bands at 3 k-points, spin-polarised): 71 s to 2.3 min each on 16 vCPUs.", "PBEsol+U single point, 2 runs (18 atoms, 16 k-points, spin-polarised): 16 to 30 s each on 4 vCPUs (Intel Xeon).", "PBEsol+U search for the lowest filling of the orbitals (18 atoms, 16 k-points, spin-polarised, light settings): 72 s on 4 vCPUs (Intel Xeon).", "r²SCAN single point with independent-particle optics, 2 runs (18 atoms, 196 k-points, spin-polarised): 45 s (1 k-point for the optics, 36 empty bands) and 4.8 min (69 empty bands, k·p interpolation between the k-points) on 16 vCPUs (Intel Xeon).", "Together these used 2.5 vCPU-hours."]}}